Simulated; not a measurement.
{"formula": "Sr2PdPt2", "space_group": "Immm", "property": "phonon-limited electrical resistivity", "method": {"name": "Harmonic phonons and their coupling to the electrons by linear response in PBEsol, with spin–orbit coupling, and then the Boltzmann equation, whose result our own script scales to the converged plasma energy", "program": "dft", "known_error": "In our tests on 16 heavy metals it gave 0.6 to 1.3 times the measured resistivities, and typically 0.85 times."}, "notes": ["The mesh of phonons stands for a supercell 13 Å wide. The electrons' smearing of 0.4 eV, with which the phonons were calculated, can hide a weak charge-density wave. For the sums over the Fermi surface, the phonons and their coupling were interpolated onto a much denser mesh.", "The resistivity that is given without an axis is the inverse of the conductivity's mean over directions, the mean free path is a mean too, and the plasma energy a root mean square.", "In our tests on 19 superconductors, which were without spin–orbit coupling, λ in PBEsol missed the value inferred from experiment by a factor of 1.4 on average.", "It's in PBEsol since we don't run r²SCAN's linear response with spin–orbit coupling."], "caution": "Some of these results are doubtful; see the notes after them.", "structure": {"cell": {"a": 4.636, "b": 5.494, "c": 9.086}, "sites": [["Sr", "4i", 0, 0, 0.3047], ["Pd", "2b", 0, 0.5, 0.5], ["Pt", "4g", 0, 0.2552, 0]], "relaxed_in": "r²SCAN", "starting_structure": "a calculated one from the Alexandria database"}, "values": {"resistivity_300K_microohm_cm": 21, "resistivity_by_axis_300K_microohm_cm": {"a": 16, "b": 20, "c": 32}, "resistivity_rise_300K_percent_per_K": 0.35, "resistivity_77K_microohm_cm": 4.2, "resistivity_of_8nm_wire_along_best_of_three_axes_300K_microohm_cm": 30, "current_weighted_mean_free_path_300K_nm": 16, "drude_lifetime_300K_fs": 23, "electronic_thermal_conductivity_by_wiedemann_franz_300K_W_per_m_K": 35, "plasma_energy_eV": 3.1, "plasma_energy_by_axis_eV": {"a": 3.8, "b": 3.1, "c": 2.4}, "root_mean_square_fermi_speed_1e6_m_per_s": 0.48, "states_of_both_spins_at_fermi_level_per_eV_per_atom": 0.38, "electron_phonon_coupling_lambda": 0.21, "transport_electron_phonon_coupling": 0.19, "phonon_energy_below_which_half_of_the_transport_coupling_lies_meV": 11, "phonon_energy_below_which_half_of_the_resistivity_at_77K_lies_meV": 10}, "ground_state": {"method": "r²SCAN", "program": "dft", "energy_above_hull_meV_per_atom": 15, "magnetic_order": "none"}, "notes_on_the_results": {"notes": ["The values aren't for the structure given, but for the one to which it relaxes again in PBEsol without spin–orbit coupling, where its volume is 2.7% smaller.", "The density of states is averaged over much less than 0.1 eV, and a mean over that range differs from it.", "In μΩ cm, the resistivity is 1207 times the transport coupling, λ_tr, over the square of the plasma energy in eV, times 0.98 for how fully 300 K excites the phonons, and times 0.92 for the rest: the current favours the states that scatter least, and the bands change within kT of the Fermi level. The rise with temperature and the value at 77 K are by Ziman's formula, which at 77 K lay 10 to 80% above the full Boltzmann equation in our tests.", "The wire is a square one along a, the best of three directions at right angles, whose walls scatter every electron diffusely. Wires in other directions may differ: in our two tests on cubic metals, they gave up to 7% more in NiAl, and about twice as much in ReO₃.", "The mean free path isn't scaled to the converged plasma energy, and its convergence with the mesh for the Fermi surface wasn't checked. With an eighth of the points on the mesh for the Fermi surface, the resistivity comes out within 1%, and the wire's differs by under 1%. The full mesh's density of states is within 3% of the converged one. The phonons' own mesh wasn't refined. At q = (0, 0.5, 0.5) and q = (0.5, 0, 0.5) in the reciprocal axes of the cell that is given, where a distortion would double the primitive cell, the phonons are merely interpolated, so an instability there could be missed."]}, "run_times": {"this_property": ["PBEsol single point, 2 runs (5 atoms): 5 s (75 k-points) and 17 s (784 k-points) on 4 vCPUs (Intel Xeon).", "PBEsol relaxation (5 atoms, 320 k-points, 5 steps): 16 s on 4 vCPUs (Intel Xeon).", "PBEsol+SOC DFPT electron–phonon coupling with its ground state, Boltzmann resistivity and Eliashberg equations (5 atoms, 432 k-points, 16-point q-mesh, 8,192-point fine k- and q-mesh): 3.3 h on 60 vCPUs (Intel Xeon).", "Together these used 197 vCPU-hours."]}}